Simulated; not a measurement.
{"formula": "Cs2PdI6", "space_group": "Fm-3m", "property": "electric field gradients and quadrupole couplings", "method": {"name": "r²SCAN+rVV10", "program": "dft", "known_error": "In our tests on 74 crystals, 83 quadrupole couplings of various elements lay typically 10% from the measured ones, and within 25% four times in five, though small ones can be far off."}, "notes": ["The gradients are for atoms at rest. Vzz is the tensor's principal value of largest size. A coupling is the size of eQVzz/h, for the isotope's tabulated quadrupole moment Q (Stone, IAEA, INDC(NDS)-0833, 2021).", "Spin–orbit coupling is left out, which can move the gradients at and beside I. In our tests it moved some heavy elements' by next to nothing, and Bi's in Bi₂Se₃ by over half."], "caution": "The crystal's structure or ground state is in some doubt; see the notes after the results.", "structure": {"cell": {"a": 11.288}, "sites": [["Cs", "8c", 0.25, 0.25, 0.25], ["Pd", "4a", 0, 0, 0], ["I", "24e", 0.2398, 0, 0]], "relaxed_in": "r²SCAN+rVV10", "starting_structure": "a measured one from the Crystallography Open Database"}, "values": {"sites": {"Cs": {"Vzz_1e21_V_per_m2": 0.0}, "Pd": {"Vzz_1e21_V_per_m2": 0.0}, "I": {"Vzz_1e21_V_per_m2": 78.8, "asymmetry": 0.0, "Vzz_axis": "along ⟨100⟩ (towards a neighbouring Pd)", "isotope": "127I", "quadrupole_coupling_size_MHz": 1312, "highest_NQR_line_MHz": 394}}}, "ground_state": {"method": "r²SCAN+rVV10", "program": "dft", "energy_above_hull_meV_per_atom": 0, "magnetic_order": "none"}, "notes_on_the_results": {"notes": ["Among the atoms of I, Vzz lies along 3 different directions.", "By Löwdin's projections, I's p orbital along the axis of Vzz holds 1.43 electrons, and the two across it 1.87 each on average. These counts move charge from anions to cations, so they compare only between sites with like neighbours, and to about 0.03 electron. In our tests such counts followed large changes of a gradient, but not always those of about 10%.", "The remaining notes are on the crystal's structure and ground state.", "Learned potentials relaxed some other structures of this formula and put them higher, and DFT didn't calculate them, so one may still be lower.", "The ground state's bands, in r²SCAN+rVV10, touch or overlap only slightly, and that functional can close a real gap.", "Spin–orbit coupling takes the ground state's density of states at the Fermi level from 0.10 to 0.07 per eV per atom."]}, "run_times": {"this_property": ["r²SCAN+rVV10 single point with electric field gradients (9 atoms, 11×11×11 k-mesh): 11 s on 16 vCPUs (AMD EPYC).", "r²SCAN+rVV10 single point with electric field gradients (9 atoms, 8×8×8 k-mesh): 26 s on 4 vCPUs (AMD EPYC).", "r²SCAN+rVV10 single point (9 atoms, 7×7×7 k-mesh): 29 s on 4 vCPUs (AMD EPYC).", "Together these used 6.6 vCPU-minutes."]}}